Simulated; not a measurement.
{"formula": "Ti3Co2Zn3", "space_group": "P-62m", "property": "magnetic ground state among collinear orders", "method": {"name": "r²SCAN", "program": "dft", "known_error": "On metals of V to Ni other than oxides and halides in our tests, it told rightly whether a magnet has a net moment or is an antiferromagnet in 82 of 96, made strong magnets' net moments 14% too large on average, and gave moments to 13 of 22 that have no magnetic order. Its competing phases and elements may have used any of our builds. Put on one zero, their energies agreed within 0.13 meV per atom in nine of ten, but about one magnetic run in fifty ended in another state."}, "notes": ["The moments are spins alone, and a site's is that within a sphere whose radius is about 0.4 of its atom's shortest bond.", "r²SCAN puts the magnetic metals Cr, Fe and Co too low in energy beside many of their compounds, so one that has been made can seem unstable, most of all where that element is among its competing phases.", "Plain r²SCAN's moments in the antiferromagnetic metals that we tested were about right where the measured ones are large, but 1 to 2 μB too high where those are about 2 μB or less. Plain r²SCAN also gives moments, small or large, to many metals that have no magnetic order."], "caution": "Some of these results are doubtful; see the notes after them.", "structure": {"cell": {"a": 6.656, "c": 2.927}, "sites": [["Ti", "3f", 0.4252, 0, 0], ["Co", "2d", "1/3", "2/3", 0.5], ["Zn", "3g", 0.7732, 0, 0.5]], "relaxed_in": "r²SCAN", "starting_structure": "a calculated one from the Alexandria database"}, "values": {"magnetic_order": "antiferromagnetic", "kind_of_order_is_decided_in_this_method": true, "net_moment_μB_per_formula_unit": 0.0, "site_moments_μB": {"Co": [0.72, -0.72]}, "list_of_orders": [{"order": "the ground state's order (spins opposed in all of the Co–Co pairs at 3.84 Å)", "energy_meV_per_magnetic_atom": -10.3}, {"order": "spins opposed in all of the Co–Ti pairs at 2.47 Å and 2/3 of the Co–Co pairs at 3.84 Å", "energy_meV_per_magnetic_atom": -7.8}, {"order": "spins opposed in all of the Co–Ti pairs at 2.47 Å and 1/3 of the Co–Co pairs at 3.84 Å (0.2 μB on only 2/3 of the Ti)", "energy_meV_per_magnetic_atom": -3.6}, {"order": "parallel spins on Co (0.2 μB on Ti and 0.5 μB on Co)", "energy_meV_per_magnetic_atom": 0}]}, "ground_state": {"method": "r²SCAN", "program": "dft", "energy_above_hull_meV_per_atom": 65}, "notes_on_the_results": {"notes": ["By their coarse meshes of k-points, the list's energies can be several meV off.", "Spins are parallel out to 2.93 Å, and opposed in all of the Co–Co pairs at 3.84 Å and in all at 4.83 Å. The spins form alternating (100) layers, 1.9 to 3.8 Å apart.", "This is the lowest state found from 11 collinear starts. The list's distances and energies, per Co, are from rougher runs with fewer k-points, on the structure relaxed from parallel spins. With the full k-points, and relaxed only where that promised a gain, this state lies 9.4 meV per Co below the state that parallel spins led to. Relaxing this order promised next to no gain, so its structure is the one to which the parallel start relaxed. The list leaves out the state without moments, which lies at +11.8."]}}